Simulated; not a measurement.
{"formula": "C24H20O10S2", "space_group": "P-1", "property": "spin–orbit splittings at the band edges", "method": {"name": "r²SCAN with spin–orbit coupling", "program": "dft", "known_error": "In our tests on 11 semiconductors with no atom heavier than tellurium, r²SCAN's split-off energies were typically 5% under the measured ones (in Carrier and Wei, arXiv:cond-mat/0403409), while its gaps are usually too narrow, and its spin splittings have had only one test against measurement (Sakano et al., arXiv:1205.3005)."}, "notes": ["The bands, and so the gap, were made self-consistent with spin–orbit coupling, with no atom moved.", "The crystal has an inversion, which with time reversal keeps every level twofold, so no band's spins are split.", "Coordinates of k are in the reciprocal axes of the conventional cell.", "The remaining notes are on the crystal's structure and ground state.", "In a crystal of molecules, the gap in r²SCAN+rVV10 was typically 35 to 45% narrower than by G₀W₀ in our tests."], "values": {"r²SCAN_gap_without_the_coupling_eV": 2.51, "r²SCAN_gap_with_the_coupling_eV": 2.51, "valence_top_at": "zone-boundary point k = (0, 0.5, −0.5)", "conduction_bottom_at": "near k = (0.17, 0, 0.08)", "valence_spin_splitting_meV": 0, "valence_spin_splitting_coefficient_α_eV_Å": 0, "conduction_spin_splitting_meV": 0, "conduction_spin_splitting_coefficient_α_eV_Å": 0}, "structure": {"cell": {"a": 7.006, "b": 8.063, "c": 9.944, "alpha": 104.14, "beta": 104.56, "gamma": 90.2}, "sites": [["C", "2i", 0.0067, 0.0531, 0.4528], ["C", "2i", 0.1348, 0.8245, 0.5688], ["C", "2i", 0.1642, 0.0299, 0.3848], ["C", "2i", 0.1995, 0.2983, 0.8026], ["C", "2i", 0.2607, 0.3981, 0.7235], ["C", "2i", 0.2835, 0.8064, 0.5005], ["C", "2i", 0.2988, 0.9103, 0.4085], ["C", "2i", 0.3107, 0.2305, 0.9105], ["C", "2i", 0.337, 0.6799, 0.077], ["C", "2i", 0.3713, 0.5828, 0.1781], ["C", "2i", 0.4537, 0.4518, 0.7345], ["C", "2i", 0.4852, 0.7581, 0.0306], ["H", "2i", 0.0414, 0.2699, 0.7789], ["H", "2i", 0.1252, 0.7459, 0.641], ["H", "2i", 0.1229, 0.7695, 0.9486], ["H", "2i", 0.1452, 0.438, 0.6447], ["H", "2i", 0.2266, 0.1562, 0.9565], ["H", "2i", 0.2372, 0.527, 0.1904], ["H", "2i", 0.3922, 0.7133, 0.518], ["H", "2i", 0.4176, 0.898, 0.3562], ["H", "2i", 0.4743, 0.5313, 0.6649], ["H", "2i", 0.4878, 0.1401, 0.1228], ["O", "2i", -0.0001, 0.1158, 0.1518], ["O", "2i", 0.1499, 0.694, 0.017], ["O", "2i", 0.2248, 0.3315, 0.3429], ["O", "2i", 0.3538, 0.0821, 0.2066], ["O", "2i", 0.4091, 0.8236, 0.9214], ["S", "2i", 0.1874, 0.1523, 0.2629]], "relaxed_in": "r²SCAN+rVV10", "starting_structure": "a measured one from the Crystallography Open Database"}, "ground_state": {"method": "r²SCAN+rVV10", "program": "dft", "energy_above_hull_meV_per_atom": 244, "magnetic_order": "none"}, "notes_on_the_results": {"notes": ["Without the coupling, neither edge is a threefold level that lies clear of the other bands, so no split-off energy is given."]}, "run_times": {"this_property": ["r²SCAN single point, 2 runs (56 atoms): 6 s (24 k-points) and 14 s (84 k-points) on 16 vCPUs (AMD EPYC).", "r²SCAN single point with band energies, 2 runs (56 atoms, 24 k-points): 9 s (bands at 44 k-points) and 22 s (bands at 107 k-points) on 16 vCPUs (AMD EPYC).", "r²SCAN+SOC single point with band energies (56 atoms, 24 k-points, with a search for the band edges over many further k-points): 21 s on 16 vCPUs (AMD EPYC).", "Together these used 19 vCPU-minutes."]}}